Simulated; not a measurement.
{"material": "amorphous Al₆₁Si₃₉ oxide", "nominal_atomic_percent": {"Al": 22.63, "O": 62.89, "Si": 14.47}, "how_its_cells_were_made": "The learned potential PET-MAD-S 1.6 cooled 6 melts of about 97 atoms (starting temperature 3500 to 4000 K) at 78 to 89 K/ps, with its pressure corrected to DFT's, to 45% of their starting temperature, and then to 300 K in a few ps. VASP, in r²SCAN+rVV10 without spin, then relaxed each glass's atoms and volume at 0 K. Springs kept the hot anions from pairing. So fast a quench leaves more disorder than a real glass has, and the composition may really crystallise or unmix.", "cell": "Number 5 of 6. One cell's values scatter about the glass's.", "atoms_in_the_cell": {"Al": 22, "O": 61, "Si": 14}, "structure": {"method": "A learned potential's quench, last relaxed in r²SCAN+rVV10 by our DFT code.", "cubic_cell_side_angstrom": 10.491, "positions_angstrom": {"Al": [[2.75, 4.3, 5.33], [3.84, 3.89, 0.65], [9.92, 5.98, 1.23], [1.27, 1.79, 1.12], [8.15, 2.09, 7.75], [0.83, 2.46, 4.15], [9.86, 0.29, 6.04], [5.2, 4.71, 6.72], [1.76, 10.46, 3.73], [7.1, 9.23, 5.32], [5.44, 3.63, 3.55], [7.99, 0.04, 1.46], [0.77, 2.68, 7.37], [6.27, 6.76, 4.78], [6.46, 0.0, 9.74], [9.42, 8.79, 10.34], [10.36, 5.79, 9.09], [0.68, 8.11, 5.46], [7.85, 4.11, 5.27], [7.42, 6.88, 7.71], [2.61, 1.77, 9.36], [5.12, 1.33, 2.0]], "O": [[0.74, 6.54, 6.19], [5.62, 9.87, 4.74], [9.88, 4.68, 10.45], [0.44, 9.42, 6.71], [9.82, 1.59, 7.26], [2.0, 0.49, 0.12], [3.95, 4.7, 9.62], [9.15, 6.4, 7.78], [3.48, 5.28, 1.82], [6.09, 5.7, 8.14], [2.09, 3.29, 8.45], [9.16, 5.22, 5.29], [9.94, 8.26, 4.23], [5.69, 5.66, 3.19], [8.34, 2.94, 9.24], [2.48, 2.87, 0.44], [10.23, 2.06, 0.4], [4.98, 3.14, 1.77], [4.26, 7.22, 8.88], [1.61, 5.87, 8.99], [7.04, 7.56, 9.3], [1.46, 3.11, 5.77], [6.38, 0.64, 0.96], [9.89, 7.1, 10.35], [4.03, 7.65, 2.73], [8.31, 1.12, 2.74], [8.28, 10.28, 5.88], [1.63, 9.45, 2.28], [4.45, 3.98, 5.0], [1.57, 0.98, 8.08], [0.46, 0.73, 4.77], [2.22, 8.54, 4.68], [3.35, 5.02, 6.99], [5.5, 6.43, 0.61], [10.4, 4.36, 7.59], [4.64, 7.25, 5.24], [7.33, 8.04, 3.85], [9.78, 3.12, 3.65], [7.24, 3.5, 3.7], [2.62, 9.13, 8.19], [7.01, 7.75, 6.27], [4.76, 1.12, 6.46], [0.13, 9.45, 9.29], [3.17, 0.5, 4.57], [3.08, 8.59, 0.23], [1.46, 1.52, 2.77], [2.61, 6.04, 4.21], [3.92, 0.15, 1.79], [6.71, 1.07, 8.31], [4.3, 1.56, 9.13], [5.47, 3.31, 7.65], [2.04, 3.84, 3.58], [6.56, 5.26, 5.67], [8.89, 8.99, 1.81], [8.24, 3.39, 1.4], [0.95, 5.8, 2.0], [8.14, 10.03, 10.21], [8.83, 6.47, 2.44], [7.72, 2.81, 6.29], [5.3, 1.73, 3.75], [5.09, 9.56, 9.34]], "Si": [[9.15, 3.2, 0.07], [10.01, 5.57, 6.56], [4.79, 6.37, 2.05], [3.42, 7.53, 4.28], [4.7, 0.67, 4.91], [2.69, 9.85, 1.15], [3.76, 8.69, 9.25], [8.45, 2.71, 2.87], [5.25, 1.78, 7.84], [2.74, 4.83, 8.54], [2.13, 5.25, 2.84], [5.67, 6.65, 9.45], [8.82, 7.91, 3.12], [1.17, 9.86, 8.16]]}}, "density": {"method": "The volume that VASP's r²SCAN+rVV10 gave after the learned potential's quench.", "known_error": "It was 4% from the measured density (root mean square) in 45 oxide glasses and dense films.", "g_per_cm3": 2.82}, "thermal_conductivity": {"method": "Calculated by the harmonic theory of Allen and Feldman, in r²SCAN+rVV10 without spin, by our plane-wave PAW DFT code. That relaxed the cell's atoms again at its volume, to 0.003 eV/Å, and found its force constants by perturbation theory, at 500 eV and Γ. They were interpolated to 4×4×4 wavevectors, with the long-ranged forces of the Born charges. A mode's diffusivity sums its couplings to the others by the heat flux, and we gave that sum's delta function a Gaussian's standard deviation of 1.5 meV, which is four spacings of the lower half of the modes. The modes have Bose–Einstein statistics, and the structure is frozen at every temperature. Anharmonicity, the long free paths of sound waves, any electrons' heat and a film's interfaces are left out.", "known_error": "It usually reads low, and it failed its check on films. For about 55 bulk oxide glasses at room temperature, it gave a median 0.8 of the measured value, and 0.65 to 1.1 for eight in ten. About a quarter of those were measured as diffusivities, which we multiplied by our own heat capacities. For 19 oxide and nitride films the median was 0.8 too, but that range was 0.5 to 1.6, and it predicted the changes between one laboratory's films no better than assuming none. In–Zn and In–Ga–Zn oxides read 0.45 to 0.75, and no oxide of Hf or Zr could be checked. Other temperatures are nearly unchecked, and the cold values can be much lower still, as Si₃N₄'s was at 100 K.", "at_300_k_w_per_m_k": 1.22, "along_x_y_and_z_at_300_k_w_per_m_k": [1.25, 1.03, 1.4], "by_temperature_w_per_m_k": {"100 K": 0.535, "150 K": 0.796, "200 K": 0.986, "250 K": 1.12, "300 K": 1.22, "400 K": 1.36, "500 K": 1.43, "600 K": 1.48}}, "dielectric_response": {"method": "Perturbation theory in r²SCAN+rVV10 by our DFT code, on a shifted 2×2×2 mesh, with the ions' part from the harmonic modes at Γ. One soft mode can dominate that part in a cell.", "known_error": "These weren't themselves checked against measurements. In 356 oxide cells both constants were a median 2% above those of a method in VASP, whose static constant erred by about 25% against measured oxides. That one was 1.6 to 1.8 times too high for five of nine films with much La or Zr, and only 0.4 to 0.6 of the four highest measured constants, those of Nb₂O₅, SrTa₂O₆, LaLuO₃ and a bismuth borate.", "electronic_dielectric_constant": 2.58, "static_dielectric_constant": 6.52, "mean_born_charges_e": {"Al": 2.78, "O": -1.73, "Si": 3.18}}, "run_times": ["r²SCAN+rVV10 relaxation, perturbation theory with a field and Allen–Feldman sums in our DFT code (97 atoms): 290 s on 16 vCPUs (AMD EPYC)."]}